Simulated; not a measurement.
{"material": "amorphous SiO₂/largely crystalline HfO₂ with an oxide layer of 75% Ti and 25% Mo", "family": "dipole layers between amorphous silica and largely crystalline hafnia", "design": {"dopant": "Ti", "codopant": "Mo", "share": 25}, "added_cations_1e14_per_cm2": {"Mo": 1.81, "Ti": 5.44}, "method": "Learned potentials made this structure. NEP89 quenched the two films, and PET-MAD relaxed them, and then, with every mass set to 25 u, melted the middle of the stack at 5000 K, held it at 3200 K for 4.5 ps, cooled it to 1400 K in 9 ps and then to 100 K, and relaxed it. r²SCAN at 500 eV (PAW, Γ point, dipole correction) then relaxed it for up to 12 steps, towards 0.12 eV/Å. Atoms tagged 0 stayed where the potentials put them, and those tagged 2 moved as one body. The undoped stacks' and crystalline oxides' values were calculated beforehand in the DFT code, with the same PAW files. A threshold shift is the vacuum step of a blank, which is the same stack with a layer of HfO₂, less this stack's.", "check_against_measurements": "This method missed its check: for six elements, differences between mean shifts were 0.32 V off, where 0.25 was allowed and predicting no change gives 0.44. That supports a large change's direction, and not its size. The other quantities are unchecked. No measured shift was compared for Mo. Measured with Ti alone, in other stacks: about +0.25 V for 1 nm of its oxide (Maeng et al., Applied Physics Letters 96, 082905, 2010).", "limits": "There is no silicon channel, gate metal or fixed charge, and the layer was put at the interface by hand. The potentials have no explicit long-range electrostatics. PET-MAD's energies favour large dipoles more than r²SCAN's do, so it probably exaggerates differences between layers. The slab's free faces can set its gap. The melt's height is fixed by an assumed volume for each oxide, which the added thickness mostly repeats.", "note": "This is one small glass. Its step scatters from glass to glass by 0.6 to 1.2 V, depending on the layer, so only the mean of many is a prediction. A state's shares are as the DFT code divides it among the atoms, and another division would give other shares.", "zero_of_the_shifts": "The blank only adds HfO₂ to HfO₂, which should shift nothing, yet its vacuum step lies 0.26 ± 0.05 V from that of the stack with no layer, for an unknown cause. So the zero of these shifts is unsure by about that much, and those from the blank were mostly more negative than the measured ones. This layer's mean shift is negative from the blank and positive from the stack with no layer, so the calculation doesn't show which way it moves a threshold.", "threshold_shift_of_all_cells_V": {"mean": -0.128, "standard_error": 0.061, "cells": 125, "mean_from_the_stack_with_no_layer": 0.131}, "r2SCAN": {"vacuum_step_hafnia_less_silica_eV": -2.002, "slab_gap_eV": 2.918, "highest_filled_state_shares": {"O": 0.94, "Si": 0.02, "Hf": 0.02, "Mo": 0.0, "Ti": 0.02}, "lowest_empty_state_shares": {"O": 0.27, "Si": 0.0, "Hf": 0.02, "Mo": 0.22, "Ti": 0.49}, "threshold_shift_V": 0.857, "largest_force_left_eV_per_angstrom": 0.647, "dopants": {"Mo": {"effective_coordination_number": 3.97, "oxygen_bond_angstrom": 1.768, "share_of_its_oxygens_on_Si": 0.0, "share_of_its_oxygens_on_Hf": 0.5}, "Ti": {"effective_coordination_number": 4.57, "oxygen_bond_angstrom": 1.873, "share_of_its_oxygens_on_Si": 0.37, "share_of_its_oxygens_on_Hf": 0.44}}, "Si_O_Si_bridges": 42, "oxygens_on_one_Si": 12, "O_O_bonds": 0}, "structure_from_the_learned_potentials": {"cell_angstrom": [10.5, 10.5, 29.0], "elements": "O O O O O O O O O Si O O Si Si O Si Si Si O O O O O O O Si O O O O O Si O O O O O O O O O O Si Si Si O Si O O O Si O O O Si Si O O Si Si Si O Si O Si Si O O Si O Si Si O Hf O O Hf Hf Hf O O Hf Hf O O O O Hf O O O O Hf Hf Hf Hf Hf O O O O Hf Hf O O O Hf O Hf O O O Hf Hf O O Hf O O Hf O Hf O O O Hf Hf O O O O O O Hf O O O O O O O O O O O Mo O Ti Ti O Mo O Ti Ti O O O Ti O O O O Ti O O O O O O O", "tags": "01101110110101000101001000100111001000011100110111111101000100000100111121112212122111121122111111222112222212221121222222121221111122122212111111111111111111111111111111", "positions_angstrom": [[2.528, 2.356, 7.639], [2.82, 8.868, 10.533], [9.426, 0.57, 10.258], [9.384, 2.866, 5.366], [2.82, 2.512, 12.062], [0.999, 4.303, 11.452], [7.484, 9.398, 16.313], [5.701, 1.542, 8.024], [4.453, 2.298, 10.098], [1.801, 7.866, 9.807], [9.777, 0.232, 5.636], [2.043, 6.428, 10.498], [1.121, 2.605, 8.413], [8.355, 1.609, 10.897], [4.651, 5.591, 5.097], [5.046, 5.304, 8.251], [5.757, 1.38, 6.412], [9.537, 9.519, 9.735], [10.267, 6.33, 7.452], [7.628, 0.859, 12.126], [6.161, 8.542, 7.754], [0.676, 4.146, 8.257], [5.259, 5.514, 14.126], [8.3, 8.687, 6.084], [2.06, 7.514, 8.237], [2.782, 2.344, 6.02], [4.158, 0.291, 11.625], [6.246, 7.569, 5.311], [6.214, 5.723, 7.219], [8.433, 8.773, 10.707], [0.38, 8.643, 9.978], [1.792, 5.759, 11.941], [2.756, 3.814, 5.333], [6.211, 10.37, 5.937], [7.193, 2.076, 9.898], [10.495, 1.789, 7.572], [9.468, 9.701, 8.091], [2.093, 6.323, 5.927], [4.251, 1.66, 5.798], [5.342, 8.846, 10.37], [1.192, 2.173, 9.994], [7.018, 6.963, 9.809], [6.706, 8.83, 6.257], [8.045, 3.649, 5.953], [4.118, 9.221, 11.405], [5.475, 5.767, 18.238], [3.29, 5.213, 5.915], [6.519, 7.449, 12.438], [0.441, 2.134, 12.811], [4.651, 6.673, 9.026], [4.202, 1.873, 11.609], [5.751, 4.121, 9.057], [5.684, 7.971, 14.828], [8.607, 6.326, 11.912], [1.117, 7.121, 6.966], [4.684, 9.158, 14.428], [1.428, 1.684, 5.372], [7.371, 4.934, 5.124], [9.78, 4.975, 8.218], [1.321, 2.658, 11.55], [6.162, 5.963, 5.614], [6.855, 2.518, 5.976], [9.676, 9.382, 6.52], [8.59, 4.231, 7.393], [10.389, 1.69, 5.94], [5.786, 7.824, 9.18], [3.717, 4.89, 7.445], [0.492, 8.458, 6.274], [6.293, 6.75, 13.958], [9.392, 5.244, 9.747], [5.799, 2.527, 9.271], [7.627, 7.44, 11.233], [3.587, 9.203, 23.903], [3.902, 4.419, 18.254], [8.488, 3.384, 18.966], [8.698, 5.789, 18.362], [1.838, 2.802, 23.473], [1.839, 8.052, 23.471], [10.304, 4.479, 18.47], [7.09, 6.762, 23.84], [2.867, 6.389, 15.555], [3.588, 5.388, 22.373], [5.339, 8.051, 23.472], [1.986, 5.345, 18.314], [8.826, 8.432, 18.251], [9.74, 4.568, 13.571], [7.06, 5.703, 20.264], [0.092, 0.138, 22.372], [10.307, 9.893, 16.243], [3.958, 4.091, 16.356], [0.086, 3.953, 23.897], [5.337, 9.518, 22.084], [1.911, 1.382, 19.737], [5.17, 1.585, 19.712], [5.298, 7.141, 19.721], [0.092, 9.476, 18.386], [9.565, 6.655, 13.934], [0.184, 8.125, 19.957], [0.089, 6.764, 23.839], [3.59, 1.513, 23.846], [1.839, 4.267, 22.081], [7.113, 9.636, 18.39], [3.747, 9.408, 17.734], [8.841, 9.522, 22.08], [1.841, 1.54, 21.891], [8.842, 6.793, 21.885], [8.838, 2.8, 23.466], [0.089, 9.205, 23.897], [9.029, 1.635, 19.743], [7.086, 3.951, 23.893], [5.335, 1.539, 21.885], [7.09, 1.512, 23.836], [8.819, 7.149, 19.813], [1.888, 6.88, 19.707], [5.338, 6.79, 21.888], [0.544, 6.56, 12.534], [5.337, 2.801, 23.466], [8.838, 4.27, 22.078], [8.844, 1.542, 21.884], [0.088, 5.387, 22.371], [1.841, 6.789, 21.888], [7.089, 0.135, 22.37], [0.13, 0.295, 20.227], [3.589, 3.954, 23.899], [8.99, 8.717, 13.871], [7.088, 5.387, 22.371], [3.589, 0.136, 22.377], [0.08, 5.582, 20.182], [7.324, 4.368, 16.731], [5.136, 0.329, 18.168], [3.671, 5.678, 20.22], [3.617, 0.394, 20.343], [1.841, 9.516, 22.079], [8.84, 8.054, 23.468], [7.07, 0.658, 20.063], [3.588, 6.762, 23.843], [0.089, 1.512, 23.843], [5.336, 4.268, 22.077], [5.508, 8.384, 18.027], [7.089, 9.203, 23.896], [7.051, 8.305, 20.014], [1.85, 3.813, 14.632], [0.169, 5.055, 16.63], [3.479, 8.151, 19.472], [3.002, 5.398, 12.866], [8.834, 9.804, 15.27], [8.351, 0.877, 14.628], [7.064, 4.72, 18.63], [9.561, 4.76, 11.494], [8.974, 0.37, 18.285], [7.823, 2.853, 15.972], [3.739, 9.389, 15.749], [6.564, 1.351, 13.486], [1.306, 6.497, 16.479], [4.035, 8.707, 12.961], [5.359, 2.377, 12.593], [6.994, 2.966, 14.4], [0.266, 3.242, 14.341], [7.725, 6.345, 14.558], [5.761, 3.378, 19.011], [8.994, 3.065, 11.307], [0.221, 7.326, 15.357], [3.571, 4.989, 14.689], [0.39, 2.664, 19.232], [9.658, 2.754, 15.898], [7.112, 1.644, 16.944], [3.343, 2.68, 19.171], [1.964, 0.024, 18.241], [1.474, 7.895, 17.779], [5.553, 0.034, 14.178]]}, "structure_after_r2SCAN": {"cell_angstrom": [10.5, 10.5, 29.0], "elements": "O O O O O O O O O Si O O Si Si O Si Si Si O O O O O O O Si O O O O O Si O O O O O O O O O O Si Si Si O Si O O O Si O O O Si Si O O Si Si Si O Si O Si Si O O Si O Si Si O Hf O O Hf Hf Hf O O Hf Hf O O O O Hf O O O O Hf Hf Hf Hf Hf O O O O Hf Hf O O O Hf O Hf O O O Hf Hf O O Hf O O Hf O Hf O O O Hf Hf O O O O O O Hf O O O O O O O O O O O Mo O Ti Ti O Mo O Ti Ti O O O Ti O O O O Ti O O O O O O O", "tags": "01101110110101000101001000100111001000011100110111111101000100000100111121112212122111121122111111222112222212221121222222121221111122122212111111111111111111111111111111", "positions_angstrom": [[2.528, 2.356, 7.639], [2.907, 8.76, 10.564], [9.588, 0.594, 10.268], [9.384, 2.866, 5.366], [3.098, 2.742, 11.702], [1.11, 4.346, 11.449], [8.048, 9.486, 16.024], [5.701, 1.542, 8.024], [5.234, 2.116, 10.45], [1.843, 7.867, 9.793], [9.777, 0.232, 5.636], [1.972, 6.392, 10.408], [1.121, 2.605, 8.413], [8.486, 1.683, 10.715], [4.651, 5.591, 5.097], [5.046, 5.304, 8.251], [5.757, 1.38, 6.412], [9.632, 9.557, 9.716], [10.267, 6.33, 7.452], [7.463, 0.992, 11.762], [6.161, 8.542, 7.754], [0.676, 4.146, 8.257], [5.624, 5.414, 13.867], [8.3, 8.687, 6.084], [2.06, 7.514, 8.237], [2.782, 2.344, 6.02], [3.93, 0.308, 11.631], [6.246, 7.569, 5.311], [6.214, 5.723, 7.219], [8.544, 8.826, 10.689], [0.47, 8.698, 9.964], [1.992, 5.782, 11.89], [2.756, 3.814, 5.333], [6.211, 10.37, 5.937], [7.668, 2.291, 9.469], [10.495, 1.789, 7.572], [9.468, 9.701, 8.091], [2.093, 6.323, 5.927], [4.251, 1.66, 5.798], [5.412, 8.924, 10.346], [1.226, 2.184, 9.976], [7.118, 7.003, 9.832], [6.706, 8.83, 6.257], [8.045, 3.649, 5.953], [4.184, 9.25, 11.388], [6.053, 6.058, 17.941], [3.29, 5.213, 5.915], [6.771, 7.499, 12.436], [0.802, 2.137, 12.776], [4.729, 6.664, 9.083], [4.392, 1.83, 11.743], [5.71, 4.08, 9.031], [5.832, 7.813, 14.829], [8.909, 6.399, 11.89], [1.117, 7.121, 6.966], [5.02, 9.105, 14.336], [1.428, 1.684, 5.372], [7.371, 4.934, 5.124], [9.78, 4.975, 8.218], [1.542, 2.725, 11.466], [6.162, 5.963, 5.614], [6.855, 2.518, 5.976], [9.676, 9.382, 6.52], [8.59, 4.231, 7.393], [10.389, 1.69, 5.94], [5.856, 7.837, 9.206], [3.717, 4.89, 7.445], [0.492, 8.458, 6.274], [6.577, 6.719, 13.901], [9.384, 5.158, 9.759], [6.093, 2.534, 9.215], [7.837, 7.46, 11.218], [4.165, 9.536, 23.62], [4.446, 4.72, 18.055], [9.038, 3.683, 18.786], [9.257, 6.065, 18.035], [2.416, 3.135, 23.19], [2.417, 8.384, 23.188], [10.845, 4.73, 18.225], [7.668, 7.095, 23.557], [3.103, 6.542, 15.098], [4.165, 5.72, 22.09], [5.916, 8.383, 23.189], [2.478, 5.676, 18.043], [9.381, 8.72, 17.984], [10.025, 4.584, 13.558], [7.635, 6.007, 19.971], [0.67, 0.47, 22.089], [10.825, 10.132, 15.91], [4.336, 4.38, 16.176], [0.664, 4.286, 23.614], [5.915, 9.85, 21.8], [2.468, 1.678, 19.466], [5.728, 1.88, 19.422], [5.893, 7.443, 19.431], [0.652, 9.757, 18.06], [9.887, 6.675, 13.984], [0.744, 8.43, 19.654], [0.667, 7.096, 23.556], [4.168, 1.846, 23.562], [2.417, 4.6, 21.798], [7.666, 9.942, 18.064], [4.236, 9.684, 17.56], [9.419, 9.854, 21.796], [2.419, 1.873, 21.608], [9.42, 7.125, 21.602], [9.416, 3.133, 23.183], [0.667, 9.538, 23.614], [9.592, 1.906, 19.465], [7.664, 4.284, 23.61], [5.913, 1.871, 21.602], [7.668, 1.844, 23.553], [9.375, 7.434, 19.512], [2.435, 7.202, 19.43], [5.916, 7.122, 21.605], [0.958, 6.638, 12.74], [5.915, 3.134, 23.184], [9.416, 4.603, 21.795], [9.422, 1.874, 21.6], [0.666, 5.719, 22.088], [2.419, 7.122, 21.605], [7.667, 0.468, 22.088], [0.698, 0.592, 19.961], [4.166, 4.287, 23.616], [9.452, 8.721, 13.592], [7.666, 5.72, 22.088], [4.166, 0.469, 22.094], [0.631, 5.888, 19.911], [7.863, 4.388, 16.487], [5.631, 0.632, 17.901], [4.235, 5.969, 19.926], [4.174, 0.684, 20.062], [2.419, 9.848, 21.796], [9.418, 8.386, 23.185], [7.636, 0.963, 19.766], [4.166, 7.095, 23.56], [0.667, 1.845, 23.56], [5.914, 4.601, 21.794], [6.046, 8.693, 17.778], [7.667, 9.536, 23.613], [7.623, 8.615, 19.726], [2.33, 3.801, 14.423], [0.756, 5.099, 16.341], [4.051, 8.446, 19.278], [3.351, 5.408, 12.584], [9.366, 9.879, 14.938], [8.794, 0.919, 14.256], [7.629, 5.002, 18.316], [9.667, 4.72, 11.497], [9.564, 0.651, 18.003], [8.302, 2.865, 15.71], [4.109, 9.558, 15.6], [6.834, 1.296, 13.409], [1.764, 6.698, 16.264], [4.284, 8.708, 12.92], [5.234, 2.147, 13.09], [7.415, 2.977, 14.178], [0.694, 3.306, 14.244], [8.016, 6.395, 14.519], [6.305, 3.675, 18.718], [9.124, 3.014, 11.414], [0.35, 7.497, 15.498], [3.905, 5.043, 14.42], [0.94, 2.94, 18.96], [10.126, 2.724, 15.738], [7.622, 1.632, 16.696], [3.897, 2.993, 18.963], [2.489, 0.336, 17.97], [2.105, 8.191, 17.511], [6.114, -0.213, 14.036]]}, "run_times": ["melt and quench of 2 cells with the learned potential PET-MAD, 64 runs (170 atoms): 2,052 to 5,872 s each on 4 vCPUs (AMD EPYC, Intel Xeon).", "r²SCAN relaxation, 127 runs (170 atoms): 117 to 719 s each on 16 vCPUs (AMD EPYC, Intel Xeon).", "HSE06 single point, 4 runs (170 atoms): 478 to 1,026 s each on 16 vCPUs (AMD EPYC, Intel Xeon)."]}